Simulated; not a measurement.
{"formula": "Rb2Ni2PuS4", "space_group": "C2/m", "property": "magnetic ground state among collinear orders", "method": {"name": "r²SCAN", "program": "dft", "known_error": "On compounds of Ce, Yb and the actinides in our tests, it told rightly whether a magnet has a net moment or is an antiferromagnet in 29 of 41, and gave moments to 30 of 43 that have no magnetic order."}, "notes": ["The moments are spins alone, and a site's is that within a sphere whose radius is about 0.4 of its atom's shortest bond.", "A label such as S1 counts that element's sites, in the structure's order.", "The values with spin–orbit coupling rest on a further run, with no atom moved and the spins started along c. All the others leave it out. A small change in an actinide's spin doesn't show that the coupling matters little.", "The polarisation is averaged over about 0.1 eV.", "A partly filled 5f shell has several states in r²SCAN, and a calculation can end in one that is up to 0.1 eV per atom above the lowest, with another gap and another ranking of the magnetic orders. In our tests, r²SCAN's volumes for metals with moments on plutonium ran from 6% too small to 10% too large.", "The moments on plutonium are the spins alone, without the orbital moment, which opposes the spin and is usually as large or larger. The real moments on plutonium, and their order, may be quite different, and in many such metals they vanish. With five 5f electrons plutonium's real moment is about 1 μB at most, and with six it is zero, so a larger spin here doesn't mean a larger real moment.", "r²SCAN can give a metal moments that are too large, or that the real one lacks, and can choose the wrong order."], "caution": "Some of these results are doubtful; see the notes after them.", "values": {"magnetic_order": "ferrimagnetic", "kind_of_order_is_decided_in_this_method": false, "net_moment_μB_per_formula_unit": 2.0, "magnetisation_T": 0.11, "site_moments_μB": {"Ni": -1.08, "Pu": 4.53, "S1": -0.17, "S2": -0.1}, "spin_polarisation_at_fermi_level_percent": 100, "whole_band_gap_of_the_insulating_spin_eV": 2.33, "with_spin_orbit": {"sizes_of_spin_moments_μB": {"Ni": 1.05, "Pu": 4.29, "S": 0.12}, "net_spin_moment_μB_per_formula_unit": 1.86}, "without_it_on_the_same_k_points": {"sizes_of_spin_moments_μB": {"Ni": 1.08, "Pu": 4.53, "S": 0.13}, "net_spin_moment_μB_per_formula_unit": 2.0}, "list_of_orders": [{"order": "spins opposed in none of the Ni–Ni pairs at 2.70 Å, all of the Ni–Pu pairs at 3.36 Å, none of the Ni–Ni pairs at 5.44 Å and none of the Ni–Pu pairs at 7.51 Å", "energy_meV_per_magnetic_atom": -0.2}, {"order": "the ground state's order (spins opposed in none of the Ni–Ni pairs at 2.70 Å, all of the Ni–Pu pairs at 3.36 Å, none of the Ni–Ni pairs at 5.44 Å and all of the Ni–Pu pairs at 7.51 Å)", "energy_meV_per_magnetic_atom": 0}, {"order": "spins opposed in none of the Ni–Ni pairs at 2.70 Å, half of the Ni–Pu pairs at 3.36 Å, all of the Ni–Ni pairs at 5.44 Å and half of the Ni–Pu pairs at 7.51 Å", "energy_meV_per_magnetic_atom": 38}, {"order": "spins opposed in all of the Ni–Ni pairs at 2.70 Å, all of the Ni–Pu pairs at 3.36 Å, none of the Ni–Ni pairs at 5.44 Å and all of the Ni–Pu pairs at 7.51 Å (0.6 to 1.0 μB on Ni)", "energy_meV_per_magnetic_atom": 88}]}, "structure": {"cell": {"a": 14.525, "b": 3.948, "c": 7.793, "beta": 109.54}, "sites": [["Rb", "4i", 0.1338, 0, 0.5543], ["Ni", "4i", 0.3154, 0, 0.0135], ["Pu", "2a", 0, 0, 0], ["S", "4i", 0.2002, 0, 0.1536], ["S", "4i", 0.472, 0, 0.2222]], "relaxed_in": "r²SCAN", "starting_structure": "a calculated one from the Alexandria database"}, "ground_state": {"method": "r²SCAN", "program": "dft", "energy_above_hull_meV_per_atom": 36}, "notes_on_the_results": {"notes": ["By their coarse meshes of k-points, the list's energies can be several meV off.", "The magnetic order is undecided, since the lowest states are too close to rank with confidence. One of them has opposed spins and no net moment, and the values are for another. Spins are parallel out to 2.70 Å, and opposed in all of the Ni–Pu pairs at 3.36 Å and in none of the Ni–Ni pairs at 3.95 Å.", "No state is clearly lower than this one, of those found from 12 collinear starts. The list's distances and energies, per Ni or Pu atom, are from rougher runs with fewer k-points, on the structure relaxed from parallel spins. With the two compared states relaxed and with the full k-points, the lowest of them lies 0.2 meV per Ni or Pu atom below this state, which is too little to count. Some spins of a parallel start turned over by themselves, so there is no relaxed parallel state to compare with. The list leaves out further states, from +50 up.", "It is a half-metal, with its gap in the minority spin. DFT can miss strong correlation in the 5f bands of plutonium, so the real states at the Fermi level may be quite different.", "Spin–orbit coupling takes the ground state's density of states at the Fermi level from 0.39 to 0.47 per eV per atom."]}}